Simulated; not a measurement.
{"formula": "CePtZn", "space_group": "Pnma", "property": "surface energy and work function", "of": {"face": "(2 1 0)", "termination": "Pt, with Ce at 0.26 Å beneath it as cut"}, "method": {"name": "r²SCAN on a slab", "program": "dft"}, "notes": ["The slab is bare and stoichiometric. A learned potential (PET-OMat) chose its cut and starting positions, from which r²SCAN relaxed it.", "The values leave out spin–orbit coupling.", "The remaining notes are on the crystal's structure and ground state.", "r²SCAN leaves the 4f electron of trivalent Ce at the Fermi level, which can make an insulator a metal. A partly filled 4f shell has several states in r²SCAN, and a calculation can end in one that is up to 0.1 eV per atom above the lowest.", "r²SCAN can give a metal moments that are too large, or that the real one lacks, and can choose the wrong order."], "caution": "Some of these results are doubtful; see the notes after them.", "values": {"surface_energy_J_per_m2": null, "work_function_eV": null}, "structure": {"cell": {"a": 7.047, "b": 4.337, "c": 8.084}, "sites": [["Ce", "4c", 0.0327, 0.25, 0.1934], ["Pt", "4c", 0.2642, 0.25, 0.8889], ["Zn", "4c", 0.1477, 0.25, 0.5675]], "relaxed_in": "r²SCAN", "starting_structure": "a calculated one from the Materials Project", "slab": {"atoms": 48, "thickness_A": 10.9, "surface_cell": {"a": 8.08, "b": 11.17, "gamma": 90.0}}}, "ground_state": {"method": "r²SCAN", "program": "dft", "energy_above_hull_meV_per_atom": 0, "magnetic_order": "ferromagnetic", "kind_of_order_is_decided_in_this_method": false}, "notes_on_the_results": {"notes": ["The slab, or the cell that it's set against, may not have kept the crystal's state of spins and orbitals. So its figures are unreliable, and none is given as a value.", "The cut breaks 13.3 Ce–Zn (3.17 to 3.44 Å), 8.9 Ce–Pt (3.04 to 3.09 Å), 8.9 Pt–Zn (2.68 to 2.73 Å), 6.6 Ce–Ce (3.64 to 3.83 Å) and 2.2 Zn–Zn (3.20 Å) bonds per nm², for the two new faces together.", "The remaining notes are on the crystal's structure and ground state.", "Learned potentials relaxed some other structures of this formula and put them higher, and DFT didn't calculate them, so one may still be lower.", "The magnetic order is undecided, since the lowest states are too close to rank with confidence."], "on_the_method": {"known_error": "None applies, since it gives no value."}}, "run_times": {"this_property": ["The learned potential PET-OMat, first guess at the structure, which DFT may not use (12 atoms): 16 s on 4 vCPUs (AMD EPYC).", "The learned potential PET-OMat, screening and relaxations of candidate slabs, 3 runs (at most 96 atoms): from 41 s (1 face) to 3.5 min (13 faces) on 16 vCPUs (AMD EPYC), summing to 4.9 min.", "r²SCAN relaxation in a fixed cell, with its SCF unconverged, 4 runs (spin-polarised, cell with vacuum): from 5.8 min (24 atoms, 45 k-points) to 29 min (48 atoms, 20 k-points) on 16 vCPUs, summing to 61 min.", "r²SCAN relaxation in a fixed cell, 4 runs (spin-polarised, cell with vacuum): from 44 min (24 atoms, 54 k-points, 6 steps) to 3.0 h (48 atoms, 20 k-points, 5 steps) on 32 vCPUs, summing to 6.1 h.", "r²SCAN single point, with its SCF unconverged, 4 runs (spin-polarised, cell with vacuum): from 19 min (24 atoms, 91 k-points) to 51 min (48 atoms, 35 k-points) on 16 vCPUs, summing to 2.1 h.", "r²SCAN single point, 4 runs (spin-polarised, cell with vacuum): from 69 min (24 atoms, 104 k-points) to 3.0 h (48 atoms, 35 k-points) on 32 vCPUs (Intel Xeon), summing to 7.0 h.", "r²SCAN single point, 3 runs (12 atoms, spin-polarised): from 8.4 min (936 k-points) to 8.9 min (840 k-points) on 16 vCPUs, summing to 26 min.", "Together these used 478 vCPU-hours.", "These runs were for 4 cuts of its faces together."]}}